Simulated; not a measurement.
{"material": "amorphous SiO₂/largely crystalline HfO₂ with an oxide layer of 75% Po and 25% Ta", "family": "dipole layers between amorphous silica and largely crystalline hafnia", "design": {"dopant": "Po", "codopant": "Ta", "share": 25}, "added_cations_1e14_per_cm2": {"Po": 5.44, "Ta": 1.81}, "method": "Learned potentials made this structure. NEP89 quenched the two films, and PET-MAD relaxed them, and then, with every mass set to 25 u, melted the middle of the stack at 5000 K, held it at 3200 K for 4.5 ps, cooled it to 1400 K in 9 ps and then to 100 K, and relaxed it. r²SCAN at 500 eV (PAW, Γ point, dipole correction) then relaxed it for up to 12 steps, towards 0.12 eV/Å. Atoms tagged 0 stayed where the potentials put them, and those tagged 2 moved as one body. The undoped stacks' and crystalline oxides' values were calculated beforehand in the DFT code, with the same PAW files. A threshold shift is the vacuum step of a blank, which is the same stack with a layer of HfO₂, less this stack's.", "check_against_measurements": "This method missed its check: for six elements, differences between mean shifts were 0.32 V off, where 0.25 was allowed and predicting no change gives 0.44. That supports a large change's direction, and not its size. The other quantities are unchecked. No measured shift was compared for Po.", "limits": "There is no silicon channel, gate metal or fixed charge, and the layer was put at the interface by hand. The potentials have no explicit long-range electrostatics. PET-MAD's energies favour large dipoles more than r²SCAN's do, so it probably exaggerates differences between layers. The slab's free faces can set its gap. The melt's height is fixed by an assumed volume for each oxide, which the added thickness mostly repeats.", "note": "This is one small glass. Its step scatters from glass to glass by 0.6 to 1.2 V, depending on the layer, so only the mean of many is a prediction. A state's shares are as the DFT code divides it among the atoms, and another division would give other shares.", "zero_of_the_shifts": "The blank only adds HfO₂ to HfO₂, which should shift nothing, yet its vacuum step lies 0.26 ± 0.05 V from that of the stack with no layer, for an unknown cause. So the zero of these shifts is unsure by about that much, and those from the blank were mostly more negative than the measured ones.", "threshold_shift_of_all_cells_V": {"mean": -0.857, "standard_error": 0.063, "cells": 126, "mean_from_the_stack_with_no_layer": -0.587}, "r2SCAN": {"vacuum_step_hafnia_less_silica_eV": -0.142, "slab_gap_eV": 3.119, "highest_filled_state_shares": {"O": 0.95, "Si": 0.0, "Hf": 0.04, "Po": 0.0, "Ta": 0.0}, "lowest_empty_state_shares": {"O": 0.47, "Si": 0.01, "Hf": 0.03, "Po": 0.39, "Ta": 0.11}, "threshold_shift_V": -0.654, "largest_force_left_eV_per_angstrom": 1.137, "dopants": {"Po": {"effective_coordination_number": 3.31, "oxygen_bond_angstrom": 2.048, "share_of_its_oxygens_on_Si": 0.06, "share_of_its_oxygens_on_Hf": 0.44}, "Ta": {"effective_coordination_number": 4.62, "oxygen_bond_angstrom": 1.937, "share_of_its_oxygens_on_Si": 0.09, "share_of_its_oxygens_on_Hf": 0.36}}, "Si_O_Si_bridges": 47, "oxygens_on_one_Si": 2, "O_O_bonds": 0}, "structure_from_the_learned_potentials": {"cell_angstrom": [10.5, 10.5, 30.0], "elements": "O Si O O Si O O O Si O O O Si Si O O Si O O Si Si Si O O O O O O O Si Si O O Si O Si Si O Si O O O O O O O Si O O Si O Si O Si O Si O O O Si O O O Si O O Si Si O O O O O O Hf O O Hf O Hf O Hf O O Hf O O O O O O Hf O O Hf Hf O O Hf O Hf O O O O O O Hf Hf Hf O Hf O Hf Hf O Hf O O O O Hf O O O Hf Hf O O Hf O O O Hf O O Hf O O O Hf O O O O O Po Po O O Po O Po O O O O O O O O O Po O O Ta Po Ta O", "tags": "1110100111100111100000000110110111001101000010001111101001101001000010112221222212112121221121211111221121111122211211221122122112221211122212211111111111111111111111111", "positions_angstrom": [[10.441, 7.766, 12.33], [9.699, 9.179, 12.129], [5.981, 6.194, 9.27], [5.727, 4.44, 7.52], [2.986, 8.153, 11.155], [9.86, 3.636, 6.121], [4.069, 10.345, 7.859], [7.563, 7.807, 10.679], [0.612, 1.352, 12.114], [6.893, 3.908, 9.929], [5.932, 7.83, 12.932], [3.89, 1.062, 5.517], [5.192, 7.603, 6.305], [6.079, 0.996, 11.068], [0.772, 5.817, 10.557], [3.192, 5.784, 9.324], [1.714, 6.47, 9.413], [2.062, 2.992, 5.869], [9.553, 6.292, 6.279], [6.739, 4.906, 8.678], [4.602, 10.347, 6.314], [10.162, 10.208, 6.746], [0.714, 2.523, 8.057], [4.682, 3.587, 5.432], [3.867, 2.398, 7.775], [8.255, 9.095, 12.876], [7.097, 7.756, 17.044], [0.279, 1.008, 5.949], [8.986, 2.423, 9.455], [8.465, 8.614, 9.575], [3.622, 2.554, 6.156], [1.922, 8.036, 9.898], [4.763, 1.328, 11.975], [6.953, 8.611, 11.975], [6.201, 0.14, 6.481], [4.479, 6.776, 9.148], [0.849, 6.454, 12.058], [0.501, 1.384, 10.52], [4.22, 1.172, 8.801], [3.136, 1.007, 9.985], [7.399, 4.626, 5.544], [4.439, 8.884, 5.607], [8.222, 4.952, 7.992], [5.248, 6.187, 5.51], [5.672, 1.282, 9.51], [1.017, 6.368, 7.986], [5.783, 4.693, 5.928], [9.318, 7.638, 8.614], [0.313, 5.262, 13.002], [9.749, 4.018, 13.074], [3.104, 9.61, 11.828], [3.332, 0.696, 11.568], [0.048, 10.441, 12.709], [8.778, 4.847, 6.445], [6.321, 9.939, 11.32], [7.301, 9.563, 6.984], [8.658, 9.953, 6.205], [10.475, 2.552, 12.949], [2.394, 7.037, 12.225], [10.303, 7.266, 7.37], [7.38, 1.85, 11.462], [10.142, 0.188, 8.301], [4.367, 7.405, 7.675], [8.075, 3.079, 10.64], [7.586, 9.566, 8.587], [0.325, 8.695, 6.716], [10.347, 1.604, 9.068], [0.586, 2.57, 6.441], [8.825, 4.034, 11.722], [6.732, 8.081, 6.582], [9.449, 9.477, 10.55], [4.395, 7.792, 10.431], [8.794, 9.414, 22.553], [5.294, 6.691, 22.752], [1.795, 8.165, 24.138], [3.503, 8.02, 20.663], [3.536, 1.769, 24.562], [0.041, 0.328, 23.032], [5.287, 4.161, 22.556], [0.041, 5.577, 23.039], [7.02, 2.747, 20.785], [5.296, 8.164, 24.143], [3.564, 2.78, 20.648], [10.141, 1.356, 16.834], [7.042, 0.327, 23.039], [3.505, 0.041, 20.866], [7.04, 1.766, 24.567], [4.552, 3.563, 16.099], [0.044, 9.46, 24.505], [1.792, 6.69, 22.75], [8.958, 7.72, 18.778], [8.778, 3.849, 20.484], [1.791, 1.441, 22.746], [8.713, 10.282, 18.781], [8.788, 2.913, 24.143], [1.787, 9.138, 20.396], [2.48, 5.118, 14.699], [5.205, 7.709, 18.886], [6.975, 1.322, 19.334], [3.443, 6.333, 17.131], [1.789, 2.912, 24.139], [7.047, 9.46, 24.515], [1.688, 10.466, 18.905], [7.45, 2.683, 16.326], [3.544, 7.021, 24.562], [7.139, 0.042, 20.924], [9.058, 4.01, 14.527], [5.306, 3.932, 20.402], [0.076, 1.319, 19.133], [6.893, 6.587, 18.923], [0.041, 1.766, 24.563], [3.542, 5.577, 23.037], [8.793, 6.691, 22.751], [3.57, 1.278, 19.191], [1.811, 3.821, 20.453], [8.791, 1.444, 22.75], [3.516, 6.518, 19.177], [5.344, 2.467, 18.915], [3.546, 9.463, 24.514], [0.045, 7.018, 24.566], [10.444, 0.074, 20.833], [8.825, 9.084, 20.487], [5.299, 9.411, 22.557], [5.292, 1.44, 22.753], [7.107, 5.314, 20.768], [8.795, 8.164, 24.14], [7.041, 5.576, 23.04], [0.037, 2.75, 20.653], [10.493, 5.298, 20.929], [3.541, 0.327, 23.036], [7.032, 4.209, 24.517], [1.798, 9.412, 22.552], [7.612, 5.249, 16.696], [5.288, 2.915, 24.142], [7.074, 7.995, 20.473], [0.057, 8.0, 20.713], [5.269, 9.086, 20.426], [8.783, 4.163, 22.559], [7.046, 7.017, 24.568], [1.789, 4.162, 22.556], [0.176, 6.505, 19.248], [0.034, 4.209, 24.513], [3.537, 4.212, 24.514], [1.777, 7.726, 18.851], [1.831, 2.532, 15.495], [3.61, 8.165, 14.997], [8.697, 1.359, 15.425], [2.298, 0.539, 15.849], [3.61, 5.296, 20.89], [7.563, 10.401, 16.294], [3.453, 3.201, 14.399], [3.638, 0.866, 17.209], [9.429, 4.41, 16.876], [0.142, 6.056, 17.001], [5.616, 5.998, 15.124], [8.728, 2.383, 18.951], [6.172, 3.578, 13.907], [8.994, 5.109, 18.86], [1.792, 5.21, 19.056], [1.769, 2.436, 18.873], [5.334, 5.24, 18.858], [5.37, 10.483, 19.036], [2.101, 6.741, 15.778], [2.2, 1.488, 12.404], [9.936, 8.812, 16.157], [6.256, 4.19, 15.563], [5.614, 7.969, 15.046], [8.54, 8.977, 17.23], [3.739, 1.015, 14.527]]}, "structure_after_r2SCAN": {"cell_angstrom": [10.5, 10.5, 30.0], "elements": "O Si O O Si O O O Si O O O Si Si O O Si O O Si Si Si O O O O O O O Si Si O O Si O Si Si O Si O O O O O O O Si O O Si O Si O Si O Si O O O Si O O O Si O O Si Si O O O O O O Hf O O Hf O Hf O Hf O O Hf O O O O O O Hf O O Hf Hf O O Hf O Hf O O O O O O Hf Hf Hf O Hf O Hf Hf O Hf O O O O Hf O O O Hf Hf O O Hf O O O Hf O O Hf O O O Hf O O O O O Po Po O O Po O Po O O O O O O O O O Po O O Ta Po Ta O", "tags": "1110100111100111100000000110110111001101000010001111101001101001000010112221222212112121221121211111221121111122211211221122122112221211122212211111111111111111111111111", "positions_angstrom": [[10.46, 7.721, 12.314], [9.765, 9.153, 12.1], [5.985, 6.195, 9.269], [5.727, 4.44, 7.52], [2.998, 8.147, 11.152], [9.86, 3.636, 6.121], [4.069, 10.345, 7.859], [7.607, 7.814, 10.674], [0.642, 1.364, 12.147], [6.9, 3.9, 9.927], [6.098, 7.699, 12.959], [3.89, 1.062, 5.517], [5.192, 7.603, 6.305], [6.118, 0.943, 11.032], [0.793, 5.81, 10.55], [3.199, 5.779, 9.318], [1.723, 6.466, 9.407], [2.062, 2.992, 5.869], [9.553, 6.292, 6.279], [6.739, 4.906, 8.678], [4.602, 10.347, 6.314], [10.162, 10.208, 6.746], [0.714, 2.523, 8.057], [4.682, 3.587, 5.432], [3.867, 2.398, 7.775], [8.327, 9.112, 12.866], [7.461, 7.081, 16.85], [0.279, 1.008, 5.949], [8.969, 2.422, 9.337], [8.486, 8.627, 9.568], [3.622, 2.554, 6.156], [1.933, 8.028, 9.895], [4.796, 1.359, 11.893], [7.01, 8.581, 11.996], [6.201, 0.14, 6.481], [4.479, 6.776, 9.148], [0.894, 6.42, 12.061], [0.455, 1.454, 10.556], [4.22, 1.172, 8.801], [3.124, 1.016, 9.975], [7.399, 4.626, 5.544], [4.439, 8.884, 5.607], [8.222, 4.952, 7.992], [5.248, 6.187, 5.51], [5.686, 1.22, 9.477], [1.017, 6.368, 7.986], [5.783, 4.693, 5.928], [9.318, 7.638, 8.614], [0.407, 5.19, 12.977], [9.777, 3.997, 13.019], [3.107, 9.611, 11.797], [3.359, 0.695, 11.557], [0.132, 10.405, 12.687], [8.778, 4.847, 6.445], [6.302, 9.892, 11.379], [7.301, 9.563, 6.984], [8.658, 9.953, 6.205], [10.478, 2.502, 13.066], [2.425, 7.029, 12.225], [10.303, 7.266, 7.37], [7.476, 1.737, 11.324], [10.142, 0.188, 8.301], [4.367, 7.405, 7.675], [8.1, 3.036, 10.571], [7.586, 9.566, 8.587], [0.325, 8.695, 6.716], [10.347, 1.604, 9.068], [0.586, 2.57, 6.441], [8.942, 3.95, 11.617], [6.732, 8.081, 6.582], [9.501, 9.469, 10.531], [4.405, 7.795, 10.424], [9.332, 8.5, 22.438], [5.833, 5.778, 22.637], [2.334, 7.252, 24.023], [4.022, 7.112, 20.542], [4.075, 0.856, 24.447], [0.58, -0.585, 22.917], [5.826, 3.248, 22.441], [0.58, 4.664, 22.924], [7.549, 1.825, 20.676], [5.835, 7.251, 24.028], [4.091, 1.862, 20.531], [10.74, 0.678, 16.784], [7.581, -0.586, 22.924], [4.036, -0.869, 20.734], [7.579, 0.853, 24.452], [5.291, 3.05, 15.89], [0.583, 8.547, 24.39], [2.331, 5.777, 22.635], [9.471, 6.828, 18.567], [9.299, 2.918, 20.378], [2.33, 0.528, 22.631], [9.32, 9.401, 18.754], [9.327, 2.0, 24.028], [2.318, 8.268, 20.274], [2.896, 4.661, 14.559], [5.727, 6.813, 18.77], [7.499, 0.404, 19.2], [4.004, 5.557, 16.991], [2.327, 2.0, 24.024], [7.586, 8.547, 24.4], [2.233, 9.593, 18.76], [8.144, 2.107, 15.796], [4.082, 6.108, 24.447], [7.66, -0.875, 20.798], [8.979, 4.212, 14.392], [5.824, 3.001, 20.298], [0.609, 0.442, 19.036], [7.364, 5.636, 18.798], [0.579, 0.853, 24.448], [4.081, 4.664, 22.922], [9.332, 5.778, 22.636], [4.104, 0.387, 19.058], [2.34, 2.947, 20.336], [9.33, 0.531, 22.635], [4.042, 5.624, 19.076], [5.885, 1.566, 18.801], [4.085, 8.55, 24.399], [0.584, 6.105, 24.451], [11.016, -0.836, 20.726], [9.355, 8.166, 20.411], [5.838, 8.498, 22.442], [5.831, 0.527, 22.638], [7.654, 4.398, 20.576], [9.334, 7.251, 24.025], [7.58, 4.663, 22.925], [0.559, 1.846, 20.535], [11.054, 4.394, 20.812], [4.08, -0.586, 22.921], [7.57, 3.296, 24.402], [2.337, 8.499, 22.438], [8.029, 4.533, 16.841], [5.827, 2.002, 24.027], [7.622, 7.094, 20.326], [0.577, 7.096, 20.575], [5.803, 8.184, 20.317], [9.321, 3.25, 22.444], [7.585, 6.104, 24.453], [2.327, 3.249, 22.441], [0.718, 5.62, 19.135], [0.573, 3.296, 24.398], [4.076, 3.299, 24.399], [2.297, 6.861, 18.7], [2.413, 2.081, 15.624], [4.012, 7.6, 15.06], [9.216, 0.361, 15.504], [2.782, 0.061, 15.732], [4.108, 4.374, 20.776], [7.898, 9.901, 16.734], [3.952, 2.784, 14.396], [4.21, 0.133, 17.03], [9.835, 3.721, 16.731], [0.577, 5.346, 16.885], [6.236, 5.523, 14.826], [9.218, 1.506, 18.796], [6.513, 3.145, 13.498], [9.661, 4.146, 18.75], [2.322, 4.33, 18.903], [2.308, 1.567, 18.761], [5.785, 4.338, 18.777], [5.884, 9.566, 18.906], [2.56, 6.151, 15.84], [2.237, 1.492, 12.408], [10.094, 8.454, 15.801], [6.945, 3.7, 15.121], [6.015, 7.449, 15.059], [8.946, 8.15, 17.2], [4.096, 0.541, 14.282]]}, "run_times": ["melt and quench of 2 cells with the learned potential PET-MAD, 64 runs (169 atoms): 2,143 to 4,948 s each on 4 vCPUs (AMD EPYC, Intel Xeon).", "r²SCAN relaxation, 128 runs (169 atoms): 543 to 2,041 s each on 16 vCPUs (AMD EPYC, Intel Xeon).", "HSE06 single point, 4 runs (169 atoms): 779 to 1,603 s each on 16 vCPUs (AMD EPYC)."]}